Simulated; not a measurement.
{"material": "amorphous Si₀.₈Ga₀.₂O₁.₉ on GaN", "family": "amorphous insulators on GaN and silicon carbide", "design": {"channel": "GaN", "host": "Si", "guest": "Ga", "share": 0.2, "nitrogen": 0}, "what": "one cell of amorphous Si₀.₈Ga₀.₂O₁.₉", "formula": "Ga8O76Si32", "method": "Quenched from the melt with the learned potential PET-MAD, which also gave the vibrations, and relaxed with its cell in r²SCAN (our DFT code). The gap with vibrations is from one snapshot, so its difference from the gap at rest is noisy. A gap is at Γ. It passes over one filled level for every 20 anions, and up to as many empty ones that are spread over fewer than ten atoms. The optical permittivity is from r²SCAN in VASP.", "check_against_measurements": {"summary": "Barriers for holes were compared with 18 photoemission values from three groups, mostly of simple oxides on GaN. A change of insulator within one group's values was 0.63 eV off, against 1.03 eV for predicting no change, but among the metal oxides alone it was hardly better than predicting no change. Barriers for electrons failed the same check (1.6 eV off, no better than no change), and oxynitrides, the interface's own dipole and the other properties are unchecked.", "properties": {"barrier for holes": {"bar": "missed, with an error in a change of 0.63 eV, where 0.5 was allowed and predicting no change gives 1.03", "least_change_taken_as_resolved": "0.65 eV"}}, "failed": {"barrier for electrons": "an error in a change of 1.63 eV, against a bar of 0.50 and 1.60 for predicting no change"}}, "known_limit": "Against 12 measured cases on GaN and SiC, ten of this method's conduction edges were within about 0.8 eV, as often high as low. MgO's was about 3 eV too low, and that of an oxide of Al and Ti 1.5 eV too high. So a change in the barrier for electrons between insulators was no better than predicting none.", "caveats": ["By our own rule, a cell is partly crystallised if its cations' strongest Bragg peak is over half a perfect crystal's. Glassy ones have 0.15 to 0.4 of it, and some lie between.", "The hybrid's gaps of these glasses can miss those of real films by about 2 eV either way. Silica's is 9.9 eV against a measured 8.9 (Afanas'ev and Stesmans, 2000), and MgO's barriers on GaN are 2.3 eV for holes and 0.1 for electrons, against a measured 1.2 and 2.8 (Supardan and colleagues, 2019)."], "quench_ps": 13.8, "partly_crystallised": false, "density_g_cm3": 2.592, "optical_permittivity_zz": 2.27, "gap_ev": {"r2scan": 5.325, "hse06": 6.563, "dielectric_dependent_pbe0": 9.406, "dielectric_dependent_pbe0_with_vibrations": 8.035}, "cations": {"Ga": {"anions_around": 4.25, "median_bond_angstrom": 1.82}, "Si": {"anions_around": 4.0, "median_bond_angstrom": 1.623}}, "largest_force_left_ev_angstrom": 0.031, "structure_from_learned_potential": {"lattice_angstrom": [[12.035, 0.0, 0.0], [0.0, 12.035, 0.0], [0.0, 0.0, 12.035]], "sites_fractional": [["Ga", 0.506, 0.3366, 0.2344], ["O", 0.3752, 0.0552, 0.1735], ["O", 0.8613, 0.5855, 0.4707], ["O", 0.763, 0.4554, 0.679], ["O", 0.6914, 0.6468, 0.5864], ["O", 0.5333, 0.8805, 0.9032], ["Si", 0.7901, 0.6952, 0.5111], ["Ga", 0.2236, 0.5854, 0.928], ["O", 0.256, 0.6709, 0.4391], ["Si", 0.7455, 0.0944, 0.4947], ["O", 0.2019, 0.7928, 0.763], ["O", 0.4395, 0.2605, 0.543], ["Si", 0.2279, 0.4428, 0.7274], ["Si", 0.3184, 0.1785, 0.2072], ["O", 0.4269, 0.0704, 0.9333], ["O", 0.7139, 0.5313, 0.9408], ["O", 0.801, 0.37, 0.0554], ["Si", 0.0115, 0.9025, 0.0376], ["O", 0.8281, 0.0592, 0.5958], ["O", 0.5885, 0.6558, 0.2423], ["Si", 0.1238, 0.7702, 0.2114], ["Ga", 0.8915, 0.4711, 0.7491], ["O", 0.9914, 0.0654, 0.2671], ["O", 0.08, 0.7532, 0.3346], ["Ga", 0.3665, 0.9916, 0.0417], ["Si", 0.2792, 0.6887, 0.7163], ["O", 0.9411, 0.0131, 0.0515], ["O", 0.7356, 0.7686, 0.4125], ["O", 0.9785, 0.5519, 0.6587], ["O", 0.2171, 0.4512, 0.8607], ["O", 0.2229, 0.9817, 0.3651], ["O", 0.7485, 0.2267, 0.7629], ["O", 0.8763, 0.187, 0.9348], ["O", 0.3205, 0.2027, 0.3444], ["Si", 0.412, 0.2728, 0.6791], ["Si", 0.6577, 0.5296, 0.6466], ["O", 0.0871, 0.8912, 0.1555], ["O", 0.0731, 0.566, 0.4577], ["O", 0.9416, 0.3095, 0.7329], ["Si", 0.4256, 0.1865, 0.4255], ["Si", 0.997, 0.661, 0.0331], ["O", 0.9145, 0.4546, 0.8914], ["Si", 0.8979, 0.0123, 0.3421], ["O", 0.3324, 0.1677, 0.7024], ["O", 0.4707, 0.6492, 0.4324], ["O", 0.9704, 0.3845, 0.5248], ["Si", 0.3212, 0.9693, 0.4546], ["Ga", 0.1348, 0.0444, 0.2622], ["O", 0.0146, 0.9502, 0.635], ["O", 0.1899, 0.1553, 0.1772], ["Ga", 0.4259, 0.7489, 0.9347], ["Si", 0.7002, 0.8888, 0.3615], ["Si", 0.313, 0.0347, 0.6978], ["Si", 0.4993, 0.9996, 0.8442], ["O", 0.944, 0.1003, 0.7664], ["Si", 0.6411, 0.6246, 0.8762], ["O", 0.5923, 0.8689, 0.2833], ["O", 0.5322, 0.2461, 0.3657], ["Si", 0.2036, 0.8905, 0.8566], ["Si", 0.8288, 0.4828, 0.9893], ["Si", 0.9549, 0.0697, 0.6376], ["O", 0.0784, 0.6669, 0.1418], ["Si", 0.3711, 0.7224, 0.4843], ["O", 0.2216, 0.0065, 0.7926], ["O", 0.7586, 0.1507, 0.0966], ["O", 0.3133, 0.6519, 0.0358], ["O", 0.5208, 0.4583, 0.325], ["O", 0.5284, 0.2713, 0.7462], ["O", 0.4536, 0.7863, 0.1274], ["O", 0.9573, 0.9306, 0.4339], ["O", 0.5838, 0.4516, 0.5632], ["O", 0.8744, 0.7808, 0.575], ["O", 0.3857, 0.2826, 0.1592], ["O", 0.0821, 0.6363, 0.9326], ["O", 0.3803, 0.8496, 0.4444], ["O", 0.6007, 0.0783, 0.809], ["Si", 0.0246, 0.3054, 0.6204], ["O", 0.536, 0.6521, 0.9546], ["O", 0.6733, 0.8035, 0.0918], ["Si", 0.627, 0.2107, 0.8191], ["Si", 0.9671, 0.5223, 0.5283], ["O", 0.3483, 0.3882, 0.6964], ["O", 0.6752, 0.2008, 0.5307], ["O", 0.4266, 0.9704, 0.7334], ["O", 0.8318, 0.1182, 0.3942], ["O", 0.9438, 0.7874, 0.024], ["O", 0.3092, 0.8706, 0.951], ["O", 0.6367, 0.2571, 0.9444], ["O", 0.6756, 0.9827, 0.4572], ["O", 0.0254, 0.1752, 0.5829], ["O", 0.8033, 0.934, 0.2849], ["O", 0.8968, 0.5768, 0.0605], ["O", 0.3396, 0.6592, 0.8338], ["O", 0.097, 0.908, 0.9339], ["Si", 0.9811, 0.8568, 0.5441], ["Si", 0.7061, 0.2731, 0.0626], ["O", 0.257, 0.7778, 0.2096], ["O", 0.3825, 0.6004, 0.238], ["O", 0.4267, 0.0561, 0.4503], ["O", 0.6264, 0.3137, 0.1575], ["Si", 0.8747, 0.2082, 0.8037], ["O", 0.7157, 0.7358, 0.8571], ["Si", 0.5839, 0.7777, 0.1834], ["Si", 0.4954, 0.5877, 0.3135], ["Si", 0.1244, 0.6882, 0.4439], ["Ga", 0.5947, 0.321, 0.496], ["O", 0.3643, 0.7244, 0.6197], ["O", 0.1399, 0.3599, 0.6641], ["O", 0.7588, 0.9853, 0.9448], ["O", 0.5954, 0.5704, 0.7595], ["Ga", 0.6905, 0.8512, 0.95], ["O", 0.2201, 0.5722, 0.6803], ["O", 0.0879, 0.7741, 0.5406], ["Si", 0.3496, 0.6986, 0.1557], ["Si", 0.8306, 0.0788, 0.0074], ["O", 0.2708, 0.9906, 0.579]]}, "structure_after_r2scan": {"lattice_angstrom": [[12.28, -0.028, -0.453], [-0.028, 11.412, 0.024], [-0.453, 0.024, 12.235]], "sites_fractional": [["Ga", 0.5119, 0.3206, 0.2316], ["O", 0.3685, 0.0569, 0.171], ["O", 0.8359, 0.5756, 0.4719], ["O", 0.7562, 0.4662, 0.6882], ["O", 0.6905, 0.6658, 0.5925], ["O", 0.5314, 0.8805, 0.9199], ["Si", 0.7824, 0.6993, 0.5112], ["Ga", 0.2285, 0.5724, 0.9237], ["O", 0.2461, 0.6403, 0.4491], ["Si", 0.7555, 0.1208, 0.4855], ["O", 0.2015, 0.8003, 0.7612], ["O", 0.4464, 0.2706, 0.5323], ["Si", 0.2303, 0.4374, 0.7224], ["Si", 0.3117, 0.1838, 0.205], ["O", 0.4343, 0.0831, 0.9351], ["O", 0.7127, 0.5211, 0.9334], ["O", 0.8013, 0.3735, 0.0691], ["Si", 0.028, 0.9085, 0.029], ["O", 0.8248, 0.0658, 0.5925], ["O", 0.5875, 0.6563, 0.2665], ["Si", 0.1382, 0.7654, 0.2099], ["Ga", 0.89, 0.4749, 0.7503], ["O", 0.9886, 0.0689, 0.265], ["O", 0.0929, 0.7514, 0.3276], ["Ga", 0.3703, 0.0041, 0.037], ["Si", 0.2759, 0.6917, 0.7188], ["O", 0.9564, 0.0203, 0.0483], ["O", 0.7271, 0.7825, 0.4161], ["O", 0.9708, 0.5528, 0.6565], ["O", 0.2319, 0.4344, 0.8541], ["O", 0.2136, 0.9856, 0.3634], ["O", 0.7454, 0.2278, 0.7643], ["O", 0.8758, 0.1939, 0.9369], ["O", 0.3187, 0.2071, 0.3394], ["Si", 0.4204, 0.2824, 0.6648], ["Si", 0.6526, 0.5428, 0.6493], ["O", 0.1036, 0.8943, 0.151], ["O", 0.045, 0.5672, 0.4533], ["O", 0.9393, 0.3084, 0.7313], ["Si", 0.4239, 0.1838, 0.4229], ["Si", 0.0098, 0.6539, 0.0242], ["O", 0.9022, 0.4339, 0.8905], ["Si", 0.9029, 0.0234, 0.3454], ["O", 0.3449, 0.1698, 0.6854], ["O", 0.459, 0.6365, 0.4403], ["O", 0.9577, 0.3764, 0.5261], ["Si", 0.3076, 0.9645, 0.4582], ["Ga", 0.128, 0.0467, 0.252], ["O", 0.0098, 0.9398, 0.648], ["O", 0.1845, 0.161, 0.1699], ["Ga", 0.4292, 0.7434, 0.9432], ["Si", 0.6987, 0.9076, 0.3575], ["Si", 0.3116, 0.0342, 0.6954], ["Si", 0.4969, 0.0009, 0.8513], ["O", 0.9333, 0.0917, 0.775], ["Si", 0.6353, 0.6213, 0.8762], ["O", 0.5917, 0.885, 0.2741], ["O", 0.5293, 0.2255, 0.3598], ["Si", 0.2073, 0.9015, 0.8547], ["Si", 0.8288, 0.4768, 0.986], ["Si", 0.9476, 0.0629, 0.6488], ["O", 0.0906, 0.6595, 0.136], ["Si", 0.3591, 0.7055, 0.4912], ["O", 0.2243, 0.0227, 0.7891], ["O", 0.7707, 0.1484, 0.1002], ["O", 0.3167, 0.638, 0.0362], ["O", 0.5386, 0.4436, 0.3399], ["O", 0.5329, 0.2825, 0.742], ["O", 0.4567, 0.7738, 0.1271], ["O", 0.9639, 0.9384, 0.4388], ["O", 0.5768, 0.466, 0.5633], ["O", 0.8844, 0.7738, 0.567], ["O", 0.3803, 0.2918, 0.1593], ["O", 0.0878, 0.6184, 0.9296], ["O", 0.3593, 0.8367, 0.4443], ["O", 0.5963, 0.0765, 0.8105], ["Si", 0.0184, 0.3012, 0.625], ["O", 0.536, 0.6381, 0.9538], ["O", 0.6721, 0.7884, 0.1035], ["Si", 0.6292, 0.2151, 0.818], ["Si", 0.9497, 0.5202, 0.5277], ["O", 0.3472, 0.3966, 0.6798], ["O", 0.6975, 0.2409, 0.5122], ["O", 0.4177, 0.9606, 0.7451], ["O", 0.847, 0.137, 0.3974], ["O", 0.9627, 0.7878, 0.0084], ["O", 0.3124, 0.876, 0.9511], ["O", 0.6432, 0.2587, 0.9437], ["O", 0.6748, 0.0129, 0.4411], ["O", 0.0237, 0.1641, 0.5966], ["O", 0.8027, 0.9448, 0.2893], ["O", 0.9051, 0.5764, 0.0484], ["O", 0.3374, 0.6587, 0.8375], ["O", 0.1084, 0.9226, 0.931], ["Si", 0.9877, 0.8547, 0.5442], ["Si", 0.7082, 0.2719, 0.0665], ["O", 0.2692, 0.7647, 0.213], ["O", 0.3928, 0.5785, 0.2378], ["O", 0.4147, 0.051, 0.4615], ["O", 0.6248, 0.3039, 0.1544], ["Si", 0.8717, 0.2102, 0.8067], ["O", 0.7092, 0.7383, 0.8677], ["Si", 0.5844, 0.7748, 0.1904], ["Si", 0.4981, 0.58, 0.3279], ["Si", 0.1202, 0.6805, 0.4417], ["Ga", 0.5918, 0.345, 0.4738], ["O", 0.3585, 0.7174, 0.6245], ["O", 0.1369, 0.3533, 0.6634], ["O", 0.7648, 0.981, 0.9534], ["O", 0.5874, 0.5799, 0.7545], ["Ga", 0.6882, 0.8483, 0.9673], ["O", 0.2079, 0.5741, 0.6837], ["O", 0.096, 0.7757, 0.5345], ["Si", 0.3551, 0.6834, 0.1563], ["Si", 0.8395, 0.0815, 0.0108], ["O", 0.2633, 0.981, 0.5801]]}, "run_times": ["r²SCAN and HSE06 on the channel's crystal in our DFT code (4 atoms): 11 s on 16 vCPUs (Intel Xeon).", "melt, quench and vibrations of the glass with PET-MAD, 6 runs (116 atoms): 928 to 2,333 s each on 4 vCPUs (AMD EPYC, Intel Xeon).", "r²SCAN relaxation of the glass in our DFT code, 6 runs (116 atoms): 116 to 770 s each on 16 vCPUs (AMD EPYC, Intel Xeon).", "levels of the glass in our DFT code, once with HSE06 and twice with dielectric-dependent PBE0, 6 runs (116 atoms): 387 to 1,150 s each on 16 vCPUs (AMD EPYC, Intel Xeon).", "melt and quench of the insulator on the channel with PET-MAD, 10 runs (293 atoms): 918 to 1,964 s each on 16 vCPUs (AMD EPYC, Intel Xeon).", "r²SCAN relaxation of the stack in our DFT code, 10 runs (383 atoms): 296 to 545 s each on 16 vCPUs (AMD EPYC, Intel Xeon)."]}